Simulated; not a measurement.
{"series": "The ions of MMe3(OSiMe3), in the gas", "what_changes": "the central atom, M", "about": "These values are gathered from the members' own records, and the series may have further members that aren't given here. A pair of members is compared in the methods that have both. The methods disagree on it if two put it in opposite orders, each by more than any stated margin, and it's otherwise too close to tell if one is within that margin. Signs are counted likewise. A percentage is null where the mean size is within the margin. Agreement between methods doesn't show that they're right.", "quantities": [{"quantity": "the vertical ionisation energy, in eV", "methods_and_checks": ["Single points in PySCF, in a triple-zeta basis with diffuse functions (quadruple zeta for CCSD(T)), on ωB97X-D3(BJ) structures, with a shared spin–orbit shift and, unless the value is vertical, zero-point energy. A member may never have been made. The check that follows covers only the members that are marked as within it. On 58 measured vertical ionisation energies of main-group molecules (all closed-shell, and mostly halides, hydrides and organics), ωB97M-V is off by a mean of 0.14 eV (1.3%), which passes the limit of 3% that was set beforehand, as do its trends."], "members": [{"member": "GeMe3(OSiMe3)", "ωB97M-V": 9.51, "PBE0-D3(BJ)": 9.07, "r²SCAN-D4": 8.79, "B2GP-PLYP-D3(BJ)": 9.59}, {"member": "SnMe3(OSiMe3)", "ωB97M-V": 9.35, "PBE0-D3(BJ)": 8.89, "r²SCAN-D4": 8.61, "B2GP-PLYP-D3(BJ)": 9.45}], "agreement": {"margin": 0.05, "all methods": {"on_each_member's_sign": {"agree": 2, "disagree": 0}, "on_each_pair's_order": {"agree": 1, "disagree": 0}}, "PBE0-D3(BJ) against ωB97M-V": {"on_each_member's_sign": {"agree": 2, "disagree": 0}, "on_each_pair's_order": {"agree": 1, "disagree": 0}, "mean_difference": -0.45, "mean_absolute_difference_as_percent_of_the_mean_size": 4.8, "mean_absolute_difference_in_changes_between_members_as_percent_of_their_mean_size": 12.5}, "r²SCAN-D4 against ωB97M-V": {"on_each_member's_sign": {"agree": 2, "disagree": 0}, "on_each_pair's_order": {"agree": 1, "disagree": 0}, "mean_difference": -0.73, "mean_absolute_difference_as_percent_of_the_mean_size": 7.7, "mean_absolute_difference_in_changes_between_members_as_percent_of_their_mean_size": 12.5}, "B2GP-PLYP-D3(BJ) against ωB97M-V": {"on_each_member's_sign": {"agree": 2, "disagree": 0}, "on_each_pair's_order": {"agree": 1, "disagree": 0}, "mean_difference": 0.09, "mean_absolute_difference_as_percent_of_the_mean_size": 1.0, "mean_absolute_difference_in_changes_between_members_as_percent_of_their_mean_size": 12.5}}}, {"quantity": "the adiabatic ionisation energy, in eV", "methods_and_checks": ["Single points in PySCF, in a triple-zeta basis with diffuse functions (quadruple zeta for CCSD(T)), on ωB97X-D3(BJ) structures, with a shared spin–orbit shift and, unless the value is vertical, zero-point energy. A member may never have been made. Each ion has the lowest form that any start reached. Other isomers weren't searched for, and may lie lower. The check that follows covers only the members that are marked as within it. On 34 measured adiabatic ionisation energies of main-group molecules (mostly small hydrides, halides and alkyls, and none of Ga, In, Sn or Zn), ωB97M-V is off by a mean of 0.16 eV (1.6%), which passes the limit of 3% that was set beforehand, as do its trends."], "members": [{"member": "GeMe3(OSiMe3)", "ωB97M-V": 8.8, "PBE0-D3(BJ)": 8.62, "r²SCAN-D4": 8.49, "B2GP-PLYP-D3(BJ)": 8.77}, {"member": "SnMe3(OSiMe3)", "ωB97M-V": 8.63, "PBE0-D3(BJ)": 8.45, "r²SCAN-D4": 8.32, "B2GP-PLYP-D3(BJ)": 8.6}], "agreement": {"margin": 0.05, "all methods": {"on_each_member's_sign": {"agree": 2, "disagree": 0}, "on_each_pair's_order": {"agree": 1, "disagree": 0}}, "PBE0-D3(BJ) against ωB97M-V": {"on_each_member's_sign": {"agree": 2, "disagree": 0}, "on_each_pair's_order": {"agree": 1, "disagree": 0}, "mean_difference": -0.18, "mean_absolute_difference_as_percent_of_the_mean_size": 2.1, "mean_absolute_difference_in_changes_between_members_as_percent_of_their_mean_size": 0.0}, "r²SCAN-D4 against ωB97M-V": {"on_each_member's_sign": {"agree": 2, "disagree": 0}, "on_each_pair's_order": {"agree": 1, "disagree": 0}, "mean_difference": -0.31, "mean_absolute_difference_as_percent_of_the_mean_size": 3.6, "mean_absolute_difference_in_changes_between_members_as_percent_of_their_mean_size": 0.0}, "B2GP-PLYP-D3(BJ) against ωB97M-V": {"on_each_member's_sign": {"agree": 2, "disagree": 0}, "on_each_pair's_order": {"agree": 1, "disagree": 0}, "mean_difference": -0.03, "mean_absolute_difference_as_percent_of_the_mean_size": 0.3, "mean_absolute_difference_in_changes_between_members_as_percent_of_their_mean_size": 0.0}}}, {"quantity": "the peak of the total cross section for ionisation by electrons, in Å²", "methods_and_checks": ["The binary-encounter-Bethe (BEB) model, on PySCF's Hartree–Fock orbitals with its threshold moved to DFT's ionisation energy, or on G₀W₀'s levels from ωB97X-D3(BJ). Both have core potentials beyond Ne. On 13 measured peak cross sections of main-group molecules (etchants, CO2 and halides of Si, Ga, Ge and Sn), BEB on Hartree–Fock's levels is off by a mean of 1.54 Å² (20.6%), and it misses the limits that were set beforehand (20% in values, 50% in their differences, and 85% of those with the right sign). On those 13, BEB on G₀W₀'s levels is off by 22.7%, and misses the limits too. On 7 more (alcohols, oxides of nitrogen and C2H2), which are too few to judge, the two are off by 12.5% and 20.6%, or 16.1% and 19.5% with a rough value for SiMe4."], "members": [{"member": "GeMe3(OSiMe3)", "BEB on Hartree–Fock's levels": 24.8, "BEB on G₀W₀'s levels": 27.9}, {"member": "SnMe3(OSiMe3)", "BEB on Hartree–Fock's levels": 25.5, "BEB on G₀W₀'s levels": 28.6}], "agreement": {"BEB on G₀W₀'s levels against BEB on Hartree–Fock's levels": {"on_each_member's_sign": {"agree": 2, "disagree": 0}, "on_each_pair's_order": {"agree": 1, "disagree": 0}, "mean_difference": 3.1, "mean_absolute_difference_as_percent_of_the_mean_size": 12.3, "mean_absolute_difference_in_changes_between_members_as_percent_of_their_mean_size": 0.0}}}, {"quantity": "the mean static electronic polarisability, in Å³", "methods_and_checks": ["ωB97M-V without its VV10 term, in PySCF, with all electrons in x2c-TZVPPall and diffuse functions. The polarisability is the electronic part alone, from the dipole in small static fields. The check that follows covers only the members that are marked as within it. On 16 measured polarisabilities (of hydrides, halides, three metallocenes and OsO4), ωB97M-V is off by a mean of 0.31 Å³ (3.6%), which passes the limit of 6% that was set beforehand, as do its trends."], "members": [{"member": "GeMe3(OSiMe3)", "ωB97M-V": 19.6}, {"member": "SnMe3(OSiMe3)", "ωB97M-V": 20.9}]}]}